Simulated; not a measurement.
{"formula": "C18H16O5", "space_group": "Cc", "property": "relaxed structure and formation energy", "method": {"name": "r²SCAN+rVV10", "program": "dft", "known_error": "On molecular and organic crystals with hydrogen in our tests, none with a Hubbard U, it put 14 formation energies 0.1 eV per atom below their measured enthalpies, and made volumes 5% too small, on average. Its competing phases and elements may have used any of our builds. Put on one zero, their energies agreed within 0.13 meV per atom in nine of ten, but about one magnetic run in fifty ended in another state."}, "notes": ["The hull is built from a list of measured and predicted phases of these elements, in the same method. Most of those were relaxed by a learned potential and then loosely by DFT, which in a few left the potential's cell as it was.", "The formation energy leaves out zero-point energy, which matters with so much hydrogen.", "The cohesive energy is relative to free atoms, and not to free molecules.", "An organic compound can lie far above the hull and still keep, since its bonds change only over high barriers.", "The groups are judged by their atoms' distances, and leave out bonds to metals.", "A label such as C1 counts that element's sites, in the structure's order.", "The formation energy is relative to graphite, H₂ molecules and O₂ molecules.", "Our list of phases has no other structure of this formula, so none was compared.", "In a crystal of molecules, the gap in r²SCAN+rVV10 was typically 35 to 45% narrower than by G₀W₀ in our tests."], "structure": {"cell": {"a": 10.027, "b": 11.55, "c": 12.753, "beta": 104.53}, "sites": [["C", "4a", 0, 0.037, 0], ["C", "4a", 0.0072, 0.3668, 0.6656], ["C", "4a", 0.0095, 0.052, 0.1162], ["C", "4a", 0.0144, 0.0363, 0.6868], ["C", "4a", 0.0269, 0.1714, 0.1582], ["C", "4a", 0.0575, 0.253, 0.697], ["C", "4a", 0.0932, 0.464, 0.6996], ["C", "4a", 0.1946, 0.2417, 0.7622], ["C", "4a", 0.2241, 0.449, 0.7636], ["C", "4a", 0.2444, 0.3121, 0.489], ["C", "4a", 0.2762, 0.3378, 0.7954], ["C", "4a", 0.2941, 0.215, 0.0583], ["C", "4a", 0.3449, 0.3268, 0.0862], ["C", "4a", 0.3729, 0.1199, 0.098], ["C", "4a", 0.3833, 0.1132, 0.8221], ["C", "4a", 0.3871, 0.1744, 0.4087], ["C", "4a", 0.3869, 0.2769, 0.4811], ["C", "4a", 0.4738, 0.3446, 0.1556], ["H", "4a", 0.0385, 0.0138, 0.7723], ["H", "4a", 0.0549, 0.4504, 0.173], ["H", "4a", 0.1844, 0.3381, 0.4089], ["H", "4a", 0.1933, 0.2379, 0.5148], ["H", "4a", 0.1934, 0.2046, 0.0031], ["H", "4a", 0.2484, 0.3829, 0.5464], ["H", "4a", 0.29, 0.4766, 0.2897], ["H", "4a", 0.2809, 0.4011, 0.0551], ["H", "4a", 0.3341, 0.0331, 0.0763], ["H", "4a", 0.3315, 0.1957, 0.3261], ["H", "4a", 0.3341, 0.1024, 0.436], ["H", "4a", 0.3804, 0.329, 0.8448], ["H", "4a", 0.3977, 0.0207, 0.8146], ["H", "4a", 0.423, 0.1402, 0.9062], ["H", "4a", 0.4366, 0.1603, 0.7708], ["H", "4a", 0.4929, 0.1499, 0.4108], ["O", "4a", 0.0418, 0.0454, 0.4591], ["O", "4a", 0.0872, 0.1988, 0.2491], ["O", "4a", 0.238, 0.132, 0.787], ["O", "4a", 0.4528, 0.6304, 0.937], ["O", "4a", 0.4725, 0.2445, 0.586]], "relaxed_in": "r²SCAN+rVV10", "before_relaxation": {"source": "a measured one from the Crystallography Open Database", "space_group": "Cc", "cell": {"a": 10.291, "b": 11.607, "c": 12.988, "beta": 105.42}, "sites": [["C", "4a", 0, 0.0328, 0], ["C", "4a", 0.007, 0.368, 0.6601], ["C", "4a", 0.0111, 0.049, 0.1153], ["C", "4a", 0.013, 0.0376, 0.6844], ["C", "4a", 0.029, 0.1693, 0.1557], ["C", "4a", 0.0569, 0.2548, 0.6911], ["C", "4a", 0.0911, 0.4651, 0.6933], ["C", "4a", 0.192, 0.2442, 0.7558], ["C", "4a", 0.2199, 0.4508, 0.7569], ["C", "4a", 0.2513, 0.3144, 0.4885], ["C", "4a", 0.2721, 0.3396, 0.788], ["C", "4a", 0.2963, 0.2129, 0.0566], ["C", "4a", 0.345, 0.325, 0.0856], ["C", "4a", 0.3742, 0.1193, 0.0932], ["C", "4a", 0.3777, 0.1154, 0.8157], ["C", "4a", 0.3904, 0.1804, 0.4064], ["C", "4a", 0.3904, 0.281, 0.4793], ["C", "4a", 0.473, 0.3424, 0.1525], ["H", "4a", 0.0248, 0.014, 0.7595], ["H", "4a", 0.0588, 0.46, 0.1705], ["H", "4a", 0.1978, 0.334, 0.4255], ["H", "4a", 0.2088, 0.244, 0.5135], ["H", "4a", 0.2098, 0.203, 0.0005], ["H", "4a", 0.2488, 0.376, 0.5425], ["H", "4a", 0.2748, 0.48, 0.2805], ["H", "4a", 0.2898, 0.396, 0.0625], ["H", "4a", 0.3408, 0.046, 0.0765], ["H", "4a", 0.3408, 0.199, 0.3365], ["H", "4a", 0.3438, 0.115, 0.4285], ["H", "4a", 0.3588, 0.334, 0.8325], ["H", "4a", 0.3788, 0.032, 0.8095], ["H", "4a", 0.4228, 0.137, 0.8945], ["H", "4a", 0.4378, 0.154, 0.7745], ["H", "4a", 0.4818, 0.16, 0.4045], ["O", "4a", 0.0383, 0.0496, 0.4609], ["O", "4a", 0.0857, 0.1975, 0.2451], ["O", "4a", 0.2348, 0.1338, 0.7806], ["O", "4a", 0.452, 0.6256, 0.9366], ["O", "4a", 0.4767, 0.2475, 0.5822]]}}, "values": {"formation_energy_eV_per_atom": -0.247, "energy_above_hull_meV_per_atom": 213, "cohesive_energy_eV_per_atom": 5.13, "band_gap_eV": 2.13, "gap_is_direct": false, "least_direct_gap_eV": 2.16, "density_g_per_cm3": 1.45, "volume_Å3_per_atom": 9.16, "magnetic_order": "none", "covalent_groups_of_non_metals_per_formula_unit": {"C18H16O5": 1}, "dimensions_of_bonding": 0, "is_polar": true, "nearest_neighbours_Å": {"C–H": 1.08, "C–O": 1.21, "C–C": 1.35}, "neighbours": {"C1 and C5": "2 O (1 at 1.21 and 1 at 1.36 Å) and 1 C at 1.47 Å", "C2, C3, C6 and C18": "3 C at 1.35 to 1.47 Å", "C4, C7, C9, C11, C12, C13 and C14": "1 H at 1.08 to 1.09 Å and 2 C at 1.35 to 1.46 Å (C–C–C 120 to 125°)", "C8": "1 O at 1.35 Å and 2 C at 1.38 and 1.42 Å", "C10 and C16": "3 H at 1.09 Å and 1 C at 1.50 to 1.51 Å", "C15": "3 H (1 at 1.08 and 2 at 1.09 Å) and 1 O at 1.43 Å", "C17": "2 O at 1.44 and 1.45 Å and 2 C at 1.50 and 1.51 Å", "H1, H2, H3, H4, H5, H6, H7, H8, H9, H10, H11, H12, H13, H14, H15 and H16": "1 C at 1.08 to 1.09 Å", "O1 and O2": "1 C at 1.21 Å", "O3, O4 and O5": "2 C at 1.35 to 1.45 Å (117 to 119° apart)"}, "lowest_mixture_of_other_formulas": [{"formula": "C", "share_of_atoms": 0.423}, {"formula": "H2O", "space_group": "R-3", "share_of_atoms": 0.385, "formation_energy_eV_per_atom": -1.067, "structure_is_from": "the Materials Project"}, {"formula": "CH4", "space_group": "I-43m", "share_of_atoms": 0.192, "formation_energy_eV_per_atom": -0.258, "structure_is_from": "the Materials Project"}], "energy_above_that_mixture_meV_per_atom": 213}, "measured": ["Measured at 103 K: a = 10.291 Å, b = 11.607 Å, c = 12.988 Å and β = 105.42° (Journal of the Chemical Society, Perkin Transactions 2, 2001; COD 7213441). The relaxed volume is 4.4% smaller. In the measured cell, the relaxed fractional coordinates put every atom but H within 0.10 Å of its measured place, and every H within 0.27 Å. A measured place of H is often rough, above all where it was found with X-rays, which hardly see H and put it too near the atom that it is bonded to."], "notes_on_the_results": {"notes": ["DFT reaches this structure both by itself and after a learned potential has taken the relaxation's first steps. No distortion of lower symmetry was looked for, except any that an order of spins or orbitals brings, so the crystal may be unstable against one.", "The strongest bonds, judged by their lengths, form separate C₁₈H₁₆O₅ groups, and the shortest contact between those is H–O at 2.28 Å. Between atoms other than H it is C–O at 3.19 Å.", "No moments survive from a start with parallel spins.", "The band gap is indirect, from the zone-boundary point k = (0.5, 0.5, 0) to Γ. The least direct gap lies at Γ. Here k is in the reciprocal axes of the conventional cell."]}, "run_times": {"relaxation_and_ground_state": ["The learned potential PET-MAD, first guess at the structure, which DFT may not use (78 atoms): 65 s on 4 vCPUs (AMD EPYC).", "r²SCAN+rVV10 single point, 2 runs (78 atoms, spin-polarised): 28 s (12 k-points) and 28 s (18 k-points) on 16 vCPUs (Intel Xeon).", "r²SCAN+rVV10 relaxation, 4 runs (78 atoms): from 17 s (18 k-points, 2 steps) to 1.7 min (12 k-points, 13 steps) on 16 vCPUs (Intel Xeon), summing to 3.8 min.", "r²SCAN+rVV10 single point with band energies, 2 runs (78 atoms, 18 k-points): 61 s (bands at 49 k-points) and 74 s (bands at 53 k-points) on 16 vCPUs (Intel Xeon).", "Together these used 1.9 vCPU-hours."]}}